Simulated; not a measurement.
{"film": "densified amorphous SiO₂", "guest": "Cr", "charge": "+1", "method": "Plane-wave PAW DFT in our DFT code, at Γ, in fixed periodic cells with one added atom of the guest. Many starts were proposed by a learned potential, and r²SCAN found every structure here, with a cutoff of 330 eV, coarse grids and a held total spin. Energies are single points at those structures, with a free spin and the program's search for lower electronic states, in r²SCAN, r²SCAN+rVV10 and PBEsol at 570 eV, and in HSE06 and DD-PBE0 at 510 eV. (The cutoffs are smooth, and the program's warnings quote their upper ends, 10% higher.) Another method may prefer another site, spin or path than r²SCAN's. DD-PBE0 is PBE0 with 1/ε∞ of exact exchange, here 0.43. A full shell with a wide gap was tested for a magnetic state only in r²SCAN. There is no spin–orbit coupling, and no thermal or zero-point term. A cell's highest filled and lowest empty Kohn–Sham levels are given where they lie at the guest, shifted for its images, which can put them outside the gap.", "cells": "The film is modelled by 5 periodic cells, with no surface, which were chosen from 12 for a low energy and a wide gap. Each was built from chosen groups, with no dangling bond, by Wooten, Winer and Weaire's bond switching on our own rough springs, at a chosen 2.7 g/cm³, so its chemistry is assumed, and a deposited film has more defects. The learned potential PET-MAD-S 1.6 then relaxed each, with or without a brief anneal, and kept whichever of 40 or more local disturbances lowered it, and r²SCAN+rVV10 relaxed it to zero stress. This record uses 2 of them.", "check_against_measurements": "This film and charge haven't been checked. In the method's main check, which it missed, singly charged ions' barriers in SiO₂ and As₂Se₃ were about a quarter too low. Six looser comparisons were from 56% too low to 31% too high, and four disputed or doubtful measurements were missed by factors of 2 to 9.", "known_errors": "Cells' barriers scatter by a median 21% of their mean. A missed chain leaves a barrier too high, and a missed site too low. Searched twice as hard from another seed, 11 barriers under 2.8 eV moved by a mean of 7% (37% at worst). Higher ones are usually too high: 11 moved by a mean of 12% (39% at worst), mostly downwards. The RPA, at r²SCAN's structures, differed from 113 full shells' barriers by a mean of 4%, and VASP's r²SCAN from 14 barriers by 1%. In cells four times as large, 9 barriers at charge +1 moved by a mean of 1.4%, and 3 other saddles weren't found again. Real films have rarer and deeper traps, and other defects, than a few small cells do.", "film_alone": {"atoms_in_a_cell": {"Si": 40, "O": 80}, "density_g_per_cm3": 2.57, "r²SCAN_permittivity_at_Γ_as_a_median_of_three_cells": {"static": 4.32, "optical": 2.33}, "gap_at_Γ_eV": {"r²SCAN": 6.37, "r²SCAN+rVV10": 6.26, "PBEsol": 5.62, "HSE06": 7.54, "DD-PBE0": 10.23}}, "definitions": "A cell's barrier is the highest top on the lowest chain of hops found that takes the guest from its lowest site to a site at least 10 Å away, and counts from the lowest site. The search, in r²SCAN, pulled the guest from the low sites in many directions, ran elastic bands between some of them, converged the saddles that mattered, and relaxed to both sides of each. The other methods were run only at the first site and r²SCAN's one or two highest tops, so they can miss their own highest. It's that atom's own barrier, with no field and no other defect. The charge is the whole cell's, and the barrier has no correction for its images. The film's strain energy is that of its atoms as they stand, with the guest taken away, over the untouched film. Its lasting change compares the last site with the first, each emptied and relaxed. Two of the film's atoms count as bonded up to 0.33 Å over their covalent radii's sum, unless both are Si, Ge, B or P and they share two or more N, O or C neighbours. A bond is listed as broken or made only if their distance also changes by over 0.5 Å, and a metal's contacts with metals, Si or Ge aren't listed.", "this_charge's_mean_energy_over_the_stablest_at_mid-gap_eV": {"r²SCAN": 0.0, "HSE06": 0.0}, "mean_barrier_eV": {"r²SCAN": 0.68, "r²SCAN+rVV10": 0.68, "PBEsol": 0.61, "HSE06": 0.65, "DD-PBE0": 0.61}, "methods_spread_percent_of_r²SCAN's": 10, "methods_agree_on_the_cells'_order": true, "rates": {"about": "log₁₀ of the rate a second of such a move, from each method's mean barrier, with an assumed prefactor of 10¹³ a second, no field, and the film and the charge unchanged. An error of 0.2 eV is 1.5 powers of ten at 400 °C.", "100 °C": {"r²SCAN": 3.8, "r²SCAN+rVV10": 3.8, "PBEsol": 4.8, "HSE06": 4.2, "DD-PBE0": 4.8, "r²SCAN's_slowest_and_fastest_cells": [1.5, 6.1]}, "400 °C": {"r²SCAN": 7.9, "r²SCAN+rVV10": 7.9, "PBEsol": 8.4, "HSE06": 8.1, "DD-PBE0": 8.4, "r²SCAN's_slowest_and_fastest_cells": [6.6, 9.2]}}, "by_cell": {"cell 1": {"search": "264 pulls and 7 bands met 45 sites and 12 converged saddles, in 5,370 force calls, of which the last 3,607 gained little or nothing.", "barrier_eV": {"r²SCAN": 0.85, "r²SCAN+rVV10": 0.85, "PBEsol": 0.78, "HSE06": 0.8, "DD-PBE0": 0.77}, "r²SCAN": {"lowest_site": {"film's_bonds_changed": "none", "neighbours_Å": "O 2.14, O 2.16, O 2.57", "guest's_Bader_charge_e": 0.93, "cell's_moment_μB": 5.0, "guest's_Hirshfeld_moment_μB": 4.55, "highest_filled_level": {"over_the_film's_valence_edge_eV": 3.04, "share_on_the_guest": 0.84}, "film's_strain_energy_eV": 0.46, "atoms_within_3.6_Å_of_the_guest_xyz": "O -0.10 -2.04 0.62; O 0.53 1.99 -0.65; O -0.33 1.64 1.95; O 1.39 -1.96 -1.44; Si 1.74 1.71 -1.74; O 2.81 0.87 -0.90; O -2.74 0.93 1.11; Si 1.10 -2.91 -0.17; O -1.04 -0.93 2.86; Si -1.79 2.19 1.45; Si -1.00 -2.30 2.00; O 0.94 0.97 -2.94; O -3.09 -0.97 -0.60; O 2.27 2.16 1.33; Si -0.49 3.22 -1.04; O -1.63 3.07 0.09; Si 1.10 2.34 2.41"}, "highest_top": {"distance_from_the_lowest_site_Å": 8.8, "film's_bonds_changed_since_then": "none", "neighbours_Å": "O 2.37, O 2.43, O 2.46, O 2.52, O 2.54", "guest's_Bader_charge_e": 0.93, "cell's_moment_μB": 5.0, "guest's_Hirshfeld_moment_μB": 4.54, "highest_filled_level": {"over_the_film's_valence_edge_eV": 3.33, "share_on_the_guest": 0.88}, "film's_strain_energy_eV": 0.47, "atoms_within_3.6_Å_of_the_guest_xyz": "O 1.30 0.41 -1.94; O -2.18 0.97 0.45; O -0.96 -2.26 0.17; O 1.45 -1.95 -0.68; O -0.28 2.50 -0.30; Si -1.27 2.21 0.96; O -0.39 1.69 2.23; Si 2.31 -0.79 -1.45; Si 0.06 -2.69 -1.04; O -2.14 0.01 -2.01; O 3.09 -0.11 -0.20; O -0.35 -1.94 -2.42; Si -3.13 0.43 -0.78; O -2.12 -1.40 2.36; Si -1.45 -2.69 1.67; Si -1.86 -1.44 -2.71"}, "hops": [{"top_eV": 0.78, "neighbours_at_the_top_Å": "O 2.16, O 2.16, O 2.33, O 2.54, O 2.61, O 2.63", "next_site_eV": 0.15, "neighbours_there_Å": "O 2.11, O 2.18, O 2.43", "guest_moves_Å": 6.5, "film's_largest_move_Å": 0.2, "lesser_sites_passed": 4}, {"top_eV": 0.36, "neighbours_at_the_top_Å": "O 2.10, O 2.25, O 2.40, O 2.54", "next_site_eV": 0.02, "neighbours_there_Å": "O 2.13, O 2.20, O 2.43", "guest_moves_Å": 5.1, "film's_largest_move_Å": 0.3, "lesser_sites_passed": 4}, {"top_eV": 0.85, "neighbours_at_the_top_Å": "O 2.37, O 2.43, O 2.46, O 2.52, O 2.54", "next_site_eV": 0.09, "neighbours_there_Å": "O 2.28, O 2.43, O 2.54", "guest_moves_Å": 6.4, "film's_largest_move_Å": 0.2, "lesser_sites_passed": 1}], "film's_bonds_changed_at_the_end": "none", "lasting_change_in_the_film_eV": 0.0}}, "cell 2": {"search": "197 pulls and 13 bands met 37 sites and 13 converged saddles, in 4,064 force calls, until nothing was left to try.", "barrier_eV": {"r²SCAN": 0.51, "r²SCAN+rVV10": 0.51, "PBEsol": 0.44, "HSE06": 0.5, "DD-PBE0": 0.46}, "r²SCAN": {"lowest_site": {"film's_bonds_changed": "none", "neighbours_Å": "O 2.19, O 2.30", "guest's_Bader_charge_e": 0.93, "cell's_moment_μB": 5.0, "guest's_Hirshfeld_moment_μB": 4.66, "highest_filled_level": {"over_the_film's_valence_edge_eV": 2.52, "share_on_the_guest": 0.86}, "lowest_empty_level": {"over_the_film's_valence_edge_eV": 4.8, "share_on_the_guest": 0.44}, "film's_strain_energy_eV": 0.48, "atoms_within_3.6_Å_of_the_guest_xyz": "O 1.53 -0.36 1.52; O -1.88 0.13 -1.32; O -0.32 2.67 0.27; O -2.17 -1.89 0.47; O -0.93 1.48 2.62; Si -2.94 -1.00 -0.63; Si -1.46 2.51 1.44; Si 1.14 -1.28 2.90; Si 3.22 -0.16 1.38; O -0.41 -1.61 3.10"}, "highest_top": {"distance_from_the_lowest_site_Å": 2.7, "film's_bonds_changed_since_then": "none", "neighbours_Å": "O 2.14, O 2.24, O 2.49", "guest's_Bader_charge_e": 0.93, "cell's_moment_μB": 5.0, "guest's_Hirshfeld_moment_μB": 4.58, "highest_filled_level": {"over_the_film's_valence_edge_eV": 3.27, "share_on_the_guest": 0.86}, "film's_strain_energy_eV": 0.53, "atoms_within_3.6_Å_of_the_guest_xyz": "O 0.43 -2.10 0.11; O -1.60 1.00 -1.20; O -2.25 -0.22 1.05; O 2.42 -0.70 -0.95; Si 2.09 -2.02 -0.08; O 0.84 2.31 1.62; Si -2.84 0.80 -0.13; O 0.23 2.90 -0.74; Si -0.79 2.32 -1.83; Si -0.09 -3.06 1.38; O 0.36 1.83 -2.86; O 2.65 -1.81 1.44; O 0.41 -2.25 2.69"}, "hops": [{"top_eV": 0.51, "neighbours_at_the_top_Å": "O 2.14, O 2.24, O 2.49", "next_site_eV": 0.17, "neighbours_there_Å": "O 2.19, O 2.34, O 2.44", "guest_moves_Å": 3.6, "film's_largest_move_Å": 0.3, "lesser_sites_passed": 1}, {"top_eV": 0.35, "neighbours_at_the_top_Å": "O 2.16, O 2.38, O 2.53, O 2.62", "next_site_eV": 0.04, "neighbours_there_Å": "O 2.10, O 2.13", "guest_moves_Å": 1.9, "film's_largest_move_Å": 0.3}, {"top_eV": 0.49, "neighbours_at_the_top_Å": "O 2.08, O 2.18, O 2.55", "next_site_eV": 0.01, "neighbours_there_Å": "O 2.16, O 2.24, O 2.57", "guest_moves_Å": 5.2, "film's_largest_move_Å": 0.3, "lesser_sites_passed": 1}, {"top_eV": 0.44, "neighbours_at_the_top_Å": "O 2.23, O 2.42, O 2.45", "next_site_eV": 0.34, "neighbours_there_Å": "O 2.03, O 2.10, O 2.58", "guest_moves_Å": 2.4, "film's_largest_move_Å": 0.3}], "film's_bonds_changed_at_the_end": "none", "lasting_change_in_the_film_eV": 0.0}}}, "run_times": ["further relaxations at one charge, in r²SCAN at the searches' cutoff, in our DFT code, 2 runs (121 atoms): 147 to 161 s each on one H100.", "a stretch of the search for hops, in r²SCAN at the searches' cutoff, in our DFT code, 2 runs (121 atoms): 920 to 1,158 s each on one H100.", "single points in r²SCAN, with the search for lower states, in our DFT code, 5 runs (120 to 121 atoms): 169 to 856 s each on 8 vCPUs (AMD EPYC 9755).", "single points in r²SCAN, then r²SCAN+rVV10, then PBEsol, with the search for lower states, in our DFT code, 6 runs (121 atoms): 321 to 392 s each on 8 vCPUs (AMD EPYC 9755).", "single points in HSE06, then DD-PBE0, with the search for lower states, in our DFT code, 6 runs (121 atoms): 30 to 44 s each on one H100.", "relaxations of the film with the guest taken out, in r²SCAN at the searches' cutoff, in our DFT code, 2 runs (120 atoms): 155 to 197 s each on 4 vCPUs (AMD EPYC 9755)."]}